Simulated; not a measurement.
{"formula": "Ca2CrNb2O8", "space_group": "P-1", "property": "Bader charges", "method": {"name": "r²SCAN+U (U = 1 eV on Cr), with Bader's analysis of the density", "program": "our DFT code", "known_error": "In our tests on over 100 crystals, our DFT code's and VASP's mean charges of an element differed by 0.01 e in the median, and by about 0.3 e at most, in perchlorates, where our DFT code's match a calculation with all the electrons."}, "notes": ["Sites are numbered by element in the order of the structure's list, and are given only where an element's atoms differ by 0.05 e or more.", "A Bader charge is not an oxidation state: in a salt it's usually smaller, and in an alloy it also counts how the atoms share the space.", "Our own script averages the atoms' charges, and gives any maximum of the density on a bond between two like atoms of a non-metal or metalloid to those atoms.", "The remaining notes are on the crystal's structure and ground state.", "In our tests on oxides, the gap in r²SCAN with a U missed measured ones by 0.5 eV on average, and was about as often too wide as too narrow.", "r²SCAN+U can choose the wrong magnetic order, or give one to a crystal that really has none."], "caution": "The crystal's structure or ground state is in some doubt; see the notes after the results.", "structure": {"cell": {"a": 5.374, "b": 6.507, "c": 9.759, "alpha": 105.47, "beta": 90.71, "gamma": 92.32}, "sites": [["Ca", "2i", 0.2471, 0.0404, 0.4158], ["Ca", "2i", 0.2539, 0.6166, 0.5833], ["Cr", "2i", 0.2623, 0.8464, 0.9928], ["Nb", "2i", 0.2428, 0.493, 0.2309], ["Nb", "2i", 0.2477, 0.2174, 0.7718], ["O", "2i", 0.0096, 0.3569, 0.6288], ["O", "2i", 0.0394, 0.2708, 0.1286], ["O", "2i", 0.0945, 0.735, 0.1479], ["O", "2i", 0.1605, 0.9583, 0.6317], ["O", "2i", 0.3336, 0.3553, 0.3721], ["O", "2i", 0.4088, 0.0708, 0.8898], ["O", "2i", 0.4286, 0.5086, 0.8564], ["O", "2i", 0.4938, 0.7606, 0.3717]], "relaxed_in": "r²SCAN+U (U = 1 eV on Cr)", "starting_structure": "a calculated one from the Materials Project"}, "values": {"mean_charges_e": {"Ca": 1.59, "Cr": 1.54, "Nb": 2.8, "O": -1.29}, "charges_of_unlike_sites_e": {"O1": -1.35, "O2": -1.2, "O3": -1.29, "O4": -1.3, "O5": -1.31, "O6": -1.26, "O7": -1.25, "O8": -1.34}, "mean_basin_volumes_Å3": {"Ca": 11.6, "Cr": 11.6, "Nb": 9.5, "O": 13.8}}, "ground_state": {"method": "r²SCAN+U", "program": "our DFT code", "energy_above_hull_meV_per_atom": 122, "magnetic_order": "antiferromagnetic"}, "notes_on_the_results": {"notes": ["The remaining notes are on the crystal's structure and ground state.", "The lowest calculated mixture of competing phases rests on the fitted energy of Cr, with which that metal's compounds are usually off by 0.1 eV for each of its atoms, and seldom by over 0.3. Alloys and other metal-rich compounds of Cr are left out in r²SCAN+U, and one of them might lower the mixture."]}, "run_times": {"this_property": ["Our DFT code, r²SCAN+U single point with Bader charges (26 atoms, 120 k-points, spin-polarised): 1.8 min on 16 vCPUs (AMD EPYC)."]}}